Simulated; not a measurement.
{"formula": "V2MoRh3", "space_group": "P4/mmm", "property": "plasma frequency and Fermi velocity", "method": {"name": "r²SCAN", "program": "The DFT code and BoltzTraP2 26.3.1", "known_error": "In our tests on 28 metals, its plasma frequencies missed the measured ones by 13% in the median and were mostly too high, most of all in the magnets Fe and FeSn, at 1.7 and 2.6 times the measured."}, "notes": ["BoltzTraP2 interpolated the bands from 588 irreducible k-points. The sums over the Fermi surface are at 300 K, without spin–orbit coupling. The plasma frequency is Drude's, unscreened. All electrons are taken to have one mean free path λ, which isn't calculated. Correlations that make electrons heavier are left out."], "structure": {"cell": {"a": 2.72, "c": 11.156}, "sites": [["V", "2g", 0, 0, 0.3373], ["Mo", "1a", 0, 0, 0], ["Rh", "1d", 0.5, 0.5, 0.5], ["Rh", "2h", 0.5, 0.5, 0.1765]], "relaxed_in": "r²SCAN", "starting_structure": "a calculated one from the Alexandria database"}, "values": {"plasma_frequency_eV": 6.59, "rms_fermi_velocity_1e5_m_per_s": 5.02, "resistivity_times_mean_free_path_1e-16_ohm_m2": 6.21, "lowest_plasma_frequency_eV": 5.53, "highest_plasma_frequency_eV": 7.06, "resistivity_times_mean_free_path_along_best_axis_1e-16_ohm_m2": 5.23, "resistivity_times_mean_free_path_along_worst_axis_1e-16_ohm_m2": 9.98}, "ground_state": {"method": "r²SCAN", "program": "dft", "energy_above_hull_meV_per_atom": 35, "magnetic_order": "none"}, "notes_on_the_results": {"notes": ["The plasma frequency is 7.06 eV in the ab plane and 5.53 along c, with a root mean square of 6.59. On their own k-mesh, these sums have 0.91 states per eV and atom at the Fermi level.", "The resistivity times λ is 5.23 × 10⁻¹⁶ Ω m² in the ab plane and 9.98 along c, with a harmonic mean of 6.21."]}, "run_times": {"this_property": ["r²SCAN single point with band energies, 4 runs (6 atoms, 512 k-points): from 12 s (bands at 98 k-points) to 21 s (bands at 320 k-points) on 4 vCPUs (AMD EPYC), summing to 68 s.", "r²SCAN single point with band energies (6 atoms, 512 k-points, bands at 588 k-points): 7 s on 16 vCPUs (AMD EPYC).", "BoltzTraP2, band interpolation and Boltzmann transport, 3 runs (6 atoms): from 9 s (9 bands, 98 irreducible k-points) to 13 s (10 bands, 588 irreducible k-points) on 4 vCPUs (AMD EPYC), summing to 32 s.", "Together these used 8.5 vCPU-minutes."]}}